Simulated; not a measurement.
{"formula": "SrAg3Ni4O12", "space_group": "Im-3", "property": "relaxed structure and formation energy", "method": {"name": "r²SCAN+U (U = 2.4 eV on Ni)", "program": "dft", "known_error": "On oxides and halides with a U in our tests, it missed measured formation enthalpies by 0.03 eV per atom and volumes by 1% on average. Its competing phases and elements may have used any of our builds. Put on one zero, their energies agreed within 0.13 meV per atom in nine of ten, but about one magnetic run in fifty ended in another state."}, "notes": ["A learned potential took the relaxation's first steps, and DFT finished it. No distortion of lower symmetry was looked for, except any that an order of spins or orbitals brings, so the crystal may be unstable against one.", "The hull is built from a list of measured and predicted phases of these elements, in the same method. Most of those were relaxed by a learned potential and then loosely by DFT, which in a few left the potential's cell as it was.", "The energies of the metals with a U, and of O₂, F₂ and Cl₂, each have a shift that is fitted to measured formation enthalpies.", "The states at the Fermi level are averaged over about 0.1 eV.", "The formation energy is relative to fcc Ag, fcc Sr (ferromagnetic in r²SCAN, unlike the real metal; the moments lower that metal by about 8 meV per Sr atom), Ni's fitted energy and O₂'s fitted energy.", "Our list of phases has no other structure of this formula, so none was compared.", "r²SCAN+U can choose the wrong magnetic order, or give one to a crystal that really has none."], "caution": "Some of these results are doubtful; see the notes after them.", "structure": {"cell": {"a": 7.407}, "sites": [["Ag", "6b", 0, 0.5, 0.5], ["Sr", "2a", 0, 0, 0], ["Ni", "8c", 0.25, 0.25, 0.25], ["O", "24g", 0, 0.1856, 0.3025]], "relaxed_in": "r²SCAN+U (U = 2.4 eV on Ni)", "before_relaxation": {"source": "a calculated one from the Open Quantum Materials Database", "space_group": "Im-3", "cell": {"a": 7.447}, "sites": [["Ag", "6b", 0, 0.5, 0.5], ["Sr", "2a", 0, 0, 0], ["Ni", "8c", 0.25, 0.25, 0.25], ["O", "24g", 0, 0.1865, 0.3021]]}}, "values": {"formation_energy_eV_per_atom": -0.891, "energy_above_hull_meV_per_atom": 54, "band_gap_eV": 0.0, "states_at_fermi_level_per_eV_per_atom": 0.24, "unenhanced_sommerfeld_coefficient_mJ_per_K2_per_mol_of_atoms": 0.56, "density_g_per_cm3": 6.85, "volume_Å3_per_atom": 10.16, "magnetic_order": "ferromagnetic", "kind_of_order_is_decided_in_this_method": true, "net_moment_μB_per_formula_unit": 3.0, "dimensions_of_bonding": 3, "is_polar": false, "nearest_neighbours_Å": {"Ni–O": 1.95, "Ag–O": 2.01, "Sr–O": 2.63}, "neighbours": {"Ag": "8 O (4 at 2.01 and 4 at 2.75 Å) [AgO₄ square, angles 86 to 94°; 4 more O at 3.23 Å]", "Sr": "12 O at 2.63 Å [SrO₁₂ icosahedron]", "Ni": "6 O at 1.95 Å [NiO₆ octahedron]", "O": "2 Ni at 1.95 Å, 2 Ag at 2.01 and 2.75 Å and 1 Sr at 2.63 Å"}, "shortest_distances_of_other_pairs_Å": {"Ag–Ni": 3.21, "Sr–Ni": 3.21, "Ag–Ag": 3.7, "Ag–Sr": 3.7, "Ni–Ni": 3.7}, "lowest_mixture_of_other_formulas": [{"formula": "SrAg2O4", "space_group": "I4_1/a", "share_of_atoms": 0.35, "formation_energy_eV_per_atom": -1.195, "structure_is_by_analogy": true}, {"formula": "Ni7O8", "space_group": "Fm-3m", "share_of_atoms": 0.321, "formation_energy_eV_per_atom": -1.166, "structure_is_from": "our own calculations"}, {"formula": "AgNiO2", "space_group": "P6_3/mmc", "share_of_atoms": 0.2, "formation_energy_eV_per_atom": -0.76, "structure_is_from": "the Materials Project"}, {"formula": "O2", "share_of_atoms": 0.129}], "energy_above_that_mixture_meV_per_atom": 54}, "notes_on_the_results": {"notes": ["Through its 8 O, Ag shares edges with 4 Ag, 2 Sr and 8 Ni, and corners with 4 Sr. Through its 12 O, Sr shares faces with 8 Ni, edges with 6 Ag, and corners with 12 Ag. Through its 6 O, Ni shares faces with 2 Sr, edges with 6 Ag, and corners with 6 Ni (Ni–O–Ni 143°).", "Occupations of the d shells' natural orbitals, out of 1 for each spin, with U = 2.4 eV on Ni: Ni, majority 1.00, 0.99 × 2, 0.83 × 2 and minority 1.00, 0.99 × 2, 0.26 × 2.", "The electrons with a U may settle in several states, and this is the lowest that a search found in this cell.", "The crystal comes out as a metal with its U, which suits insulators: a U favours moments, and an order of charges or orbitals that would open a gap can be missed."]}, "run_times": {"relaxation_and_ground_state": ["The learned potential PET-OMat, first guess at the structure, which DFT may not use (20 atoms): 8 s on 4 vCPUs (AMD EPYC).", "r²SCAN+U single point, 22 runs (20 atoms): from 5 s (3×3×3 k-mesh, spin-polarised, light settings) to 2.5 min (4×4×4 k-mesh, spin-polarised) on 4 vCPUs, summing to 12 min.", "r²SCAN+U single point, 13 runs (spin-polarised): from 8 s (20 atoms, 5×5×5 k-mesh, light settings) to 2.9 min (80 atoms, 144 k-points) on 16 vCPUs, summing to 13 min.", "r²SCAN+U search for the lowest filling of the orbitals, 3 runs (20 atoms, 3×3×3 k-mesh, spin-polarised, light settings): 8 to 89 s each on 4 vCPUs, summing to 1.8 min.", "r²SCAN+U relaxation, 4 runs (spin-polarised, 5 steps): from 16 s (20 atoms, 6×6×6 k-mesh) to 3.3 min (80 atoms, 48 k-points) on 16 vCPUs, summing to 7.7 min.", "r²SCAN+U single point with band energies, 2 runs (20 atoms, 8×8×8 k-mesh, spin-polarised): 22 s (bands at 64 k-points) and 22 s (bands at 12 k-points) on 16 vCPUs (Intel Xeon).", "Together these used 6.7 vCPU-hours."]}}